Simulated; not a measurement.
{"formula": "NaPN2", "space_group": "I-42d", "property": "Seebeck coefficient against doping and temperature", "of": {"carriers": "holes"}, "method": {"name": "Boltzmann equation at a constant relaxation time, on HSE06's bands with spin–orbit coupling, as our own script fitted them to its levels and r²SCAN's", "program": "The DFT code and BoltzTraP2 26.3.1", "known_error": "In our only tests with gaps over 1 eV in r²SCAN, on three oxides and TiCoSb, whose gaps reach 2.2 eV, it fell short of all 14 measured coefficients, typically by a third."}, "notes": ["BoltzTraP2 interpolated the bands from 233 k-points that symmetry leaves distinct, and misses further points near the edges by about 1 meV.", "Each mass is that of one parabolic band with as many holes and the same conductivity or Seebeck coefficient.", "The values without an axis are for grains of all orientations side by side.", "While one sign of carrier conducts, the coefficient depends on how the relaxation time changes with energy, and not on its length. The second set of values has scattering in proportion to the density of states, which in doped crystals missed measurements by more, nearly always falling short, and sometimes had the wrong sign.", "Doping only moves the Fermi level in the static crystal's bands, which is crude at 10²¹ per cm³. Phonon drag and polarons are left out, and whether the crystal can be so doped or so heated isn't calculated.", "The remaining notes are on the crystal's structure and ground state.", "The measured crystal that matches it was made under high pressure, and may be only metastable at normal pressure.", "The gap in r²SCAN is typically 20 to 30% too narrow, by our tests."], "caution": "Some of these results are doubtful; see the notes after them.", "structure": {"cell": {"a": 4.959, "c": 6.983}, "sites": [["Na", "4a", 0, 0, 0], ["P", "4b", 0, 0, 0.5], ["N", "8d", 0.3741, 0.25, 0.125]], "relaxed_in": "r²SCAN", "starting_structure": "a measured one from the Crystallography Open Database"}, "values": {"net_doping_per_cm3": [1e+18, 1e+19, 1e+20, 1e+21], "seebeck_coefficient_microvolt_per_K": {"300 K": [776, 577, 381, 194], "600 K": [850, 652, 454, 257], "900 K": [881, 683, 484, 286]}, "seebeck_coefficient_with_scattering_by_density_of_states_microvolt_per_K": {"300 K": [674, 476, 283, 122], "600 K": [792, 594, 397, 207], "900 K": [849, 651, 453, 258]}, "seebeck_coefficient_by_axis_microvolt_per_K": {"a": {"300 K": [778, 580, 384, 198], "600 K": [857, 659, 461, 264], "900 K": [890, 691, 493, 295]}, "c": {"300 K": [771, 572, 376, 187], "600 K": [837, 639, 440, 242], "900 K": [863, 665, 466, 267]}}, "conductivity_over_relaxation_time_1e18_per_ohm_m_s": {"300 K": [0.015, 0.15, 1.5, 14], "600 K": [0.01, 0.1, 1.0, 9.8], "900 K": [0.0077, 0.077, 0.77, 7.4]}, "conductivity_over_relaxation_time_by_axis_1e18_per_ohm_m_s": {"a": {"300 K": [0.014, 0.14, 1.4, 13], "600 K": [0.01, 0.1, 1.0, 9.7], "900 K": [0.0079, 0.079, 0.79, 7.6]}, "c": {"300 K": [0.016, 0.16, 1.6, 15], "600 K": [0.011, 0.11, 1.1, 10], "900 K": [0.0074, 0.074, 0.74, 7.0]}}, "fermi_level_below_the_valence_band_top_eV": {"300 K": [-0.16, -0.1, -0.04, 0.03], "600 K": [-0.39, -0.27, -0.15, -0.03], "900 K": [-0.65, -0.47, -0.29, -0.11]}, "conductivity_mass_in_electron_masses": {"300 K": [1.9, 1.9, 1.9, 2.1], "600 K": [2.7, 2.7, 2.8, 2.9], "900 K": [3.6, 3.6, 3.7, 3.8]}, "seebeck_mass_in_electron_masses": {"300 K": [8.9, 8.9, 8.9, 9.1], "600 K": [7.9, 7.9, 7.9, 7.7], "900 K": [6.7, 6.7, 6.7, 6.5]}, "highest_power_factor_over_relaxation_time_1e10_W_per_m_K2_s": {"300 K": 51, "600 K": 65, "900 K": 61}, "doping_at_that_power_factor_per_cm3": {"300 K": 1e+21, "600 K": 1e+21, "900 K": 1e+21}, "seebeck_coefficient_at_that_power_factor_microvolt_per_K": {"300 K": 194, "600 K": 257, "900 K": 286}, "gap_of_these_bands_eV": 6.16}, "ground_state": {"method": "r²SCAN", "program": "dft", "energy_above_hull_meV_per_atom": 0, "magnetic_order": "none"}, "notes_on_the_results": {"notes": ["The bands are r²SCAN's, corrected by a fit to HSE06's own levels at 60 k-points. Near the edges the fit misses a point that is left out of it by about 1 meV, on average.", "The bands have a gap of 6.16 eV, against a gap of 5.30 eV in r²SCAN with spin–orbit coupling.", "Within 0.3 eV of their top, the valence bands have maxima at a point near k = (0.38, 0.38, 0) (4 valleys), at the zone-boundary point k = (0.5, 0, 0.5) (4 valleys, 0.02 eV lower), at the zone-boundary point k = (0, 0, 1) (one valley, shared by 2 bands, 0.03 eV lower), at the zone-boundary point k = (0.5, 0.5, 0) (2 valleys, in one spin–orbit branch, 0.11 eV lower) and further off at other points. Here k is in the reciprocal axes of the conventional cell. Valleys with a barrier of under 15 meV between them count as one. Where the coupling parts the spins, a valley that is named for a point may lie beside it.", "The highest power factor is sought among the dopings of 10¹⁷ to 10²¹ per cm³ that give the coefficient the carriers' own sign, and leave the Fermi level within 0.5 eV of the gap. At 300, 600 and 900 K it is still rising at one of those limits."]}, "run_times": {"this_property": ["r²SCAN+SOC single point with band energies, 2 runs (8 atoms, 5×5×5 k-mesh): 5 s (bands at 50 k-points) and 17 s (bands at 196 k-points) on 16 vCPUs (AMD EPYC).", "r²SCAN+SOC single point with band energies, 3 runs (8 atoms, 5×5×5 k-mesh): from 6 s (bands at 22 k-points) to 6 s (bands at 5 k-points) on 4 vCPUs, summing to 18 s.", "Gaussian-process model of a hybrid's correction to the bands, 3 runs: 2 to 3 s each on 4 vCPUs (Intel Xeon), summing to 7 s.", "HSE06+SOC single point with band energies, 2 runs (8 atoms, 75 k-points, light settings): 31 s (bands at 20 k-points) and 40 s (bands at 28 k-points) on 16 vCPUs (AMD EPYC).", "BoltzTraP2, band interpolation and Boltzmann transport (8 atoms, 12 bands, 233 irreducible k-points): 13 s on 4 vCPUs (Intel Xeon).", "BoltzTraP2, band interpolation and search for valleys (8 atoms, 12 bands, 233 irreducible k-points): 4 s on 4 vCPUs (Intel Xeon).", "Together these used 28 vCPU-minutes."]}}